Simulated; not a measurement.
{"step": "RhHCl2* + H* → RhCl2* + H2*", "face": "RhAl(110)", "about": "Part of a network of reactions for the thermal atomic layer deposition of RhAl on itself. The slab was cut from the crystal at rev-vdW-DF2's lattice (a = 2.990 Å), and is 6.4 Å thick, with its lowest 50% of atoms held and Al and Rh outermost. In rev-vdW-DF2 it had the lowest surface energy of 8 endings of 5 low-index faces that aren't polar, each in its smallest cell, at chemical potentials midway between those of the film's equilibria with its two neighbouring solids. In rev-vdW-DF2's tests of this slab with Cl, CO and an adatom, a finer k-mesh than the energies' moved an energy of adsorption by up to 0.04 eV (2.3%), a wider cell (where the site was the same) by 0.009 eV (0.5%), and more held layers by 0.06 eV (3.7%), where the percentages are of those energies' mean size.", "method": "Plane-wave PAW DFT in our DFT code. rev-vdW-DF2 made the structures and vibrations, from starts that learned potentials proposed, and r²SCAN+rVV10, optB88-vdW and RPBE are single points on those structures. optB88-vdW is close kin to rev-vdW-DF2, so their agreement shows little, and RPBE has no dispersion, so it binds large fragments too weakly. A star marks what is adsorbed. Each fragment is alone in its cell on a clean face, where a film that grows is crowded and rough. Energies are electronic, with no zero-point energy unless they say so. The slab is Al32Rh32, with its lowest 32 atoms held, in a cell of 1.01 nm² by 25 Å, with a dipole correction. Its k-mesh is 2×2 shifted for structures and 3×3 for energies, which are extrapolated from a Gaussian smearing of 0.2 eV. Each energy had a search for lower electronic states. rev-vdW-DF2's also tested for a magnet, and the other methods have spin only where it found one. Wavenumbers are with the slab held still, so by the reduced mass the stretch of a bond to one of its atoms is too low, by up to about half where that atom is much the lighter. Reactants and products are each at their lowest found, and apart, from runs that aren't among those timed here. For a metal complex that any cycle doses, a whole silane, H2, O2, O3 and N2O, that is only among the forms in which it lands from the gas. Atoms count as bonded within 1.22 times the sum of their covalent radii plus 0.1 Å, and hollows of different stacking aren't told apart.", "search": "The learned potential PET-MAD began 36 scans and 80 guesses with the bonds half made, and refined the lowest. Another learned potential climbed from 32 copies of the lowest tops. DFT tried 3 of the lowest paths, and a lower one may exist. Moves between sites and conformers are taken to be faster than the step. One calculator jumped between all these structures, which is the likely cause of any warning on its trajectory's energy.", "known_errors": ["Against 15 barriers of small molecules on Ru, Rh, Ir and NiAl, derived from measurements (three are those of functionals that match molecular beams, one of them RPBE), the mean absolute error was 0.41 eV (46% of the mean size) in rev-vdW-DF2, 0.50 (55%) in r²SCAN+rVV10, 0.35 (39%) in optB88-vdW and 0.16 (18%) in RPBE. On average rev-vdW-DF2 put the 7 from the gas 0.56 eV (77%) too low, the 5 splittings on the surface 0.29 eV (31%) too low and the 3 recombinations 0.28 eV (22%) too high. In rev-vdW-DF2, 29 differences between them of over 0.2 eV (0.87 on average) were 58% off, and 86% had the right sign. So rev-vdW-DF2 missed our pass mark (0.2 eV and 25%, with differences under 50% off and 85% right in sign). RPBE met it. Trends between faces are barely tested. No measured case had a halogen, a precursor or a large ligand, or was on Mo or a silicide.", "In all 26 whole reactions that were checked against tabulated enthalpies (of metal halides, carbonyls and RuO₄), all four methods put the way from the gaseous precursor to the film too far uphill, by a mean 1.6 to 1.9 eV a molecule (47% to 57% of the mean size). Their spread doesn't show this error, and how it's shared among the steps is unknown.", "A random 162 steps were searched again on PET-MAD alone, about three times as hard and from another seed. In rev-vdW-DF2 its top was over 0.1 eV lower (about 14% of a typical barrier) in 24, and that much higher in 11. Only 10 of the lower ones were converged saddles that lead to the products, and those were at most 0.5 eV lower.", "As a test of the program alone, VASP made r²SCAN+rVV10 single points on the same structures for 1099 steps of smaller fragments without spin. Its barriers differed from our DFT code's by a mean 0.004 eV (0.6% of their mean size), and by at most 0.03."], "outcome": "The top is a saddle that was converged on DFT's forces, with a negative curvature along its mode. DFT relaxations from its two sides gave the structures before and after it. Those could stop at 0.05 eV/Å, so either may be a shelf and no true minimum.", "top_above_the_reactants_eV": {"rev-vdW-DF2": 0.74, "r²SCAN+rVV10": 0.82, "optB88-vdW": 0.77, "RPBE": 0.68, "range": "0.14 eV, 19% of their mean size (0.08 eV without RPBE)"}, "reaction_energy_eV": {"rev-vdW-DF2": 0.16, "r²SCAN+rVV10": 0.16, "optB88-vdW": 0.17, "RPBE": 0.04, "range": "0.13 eV, 98% of their mean size (0.01 eV without RPBE)", "signs": "agree"}, "rates": {"about": "By transition-state theory, at kT/h over the highest in free energy of the top and the two sides, with no tunnelling, diffusion or count of equivalent paths. Where two fragments meet, a constant is per site, and is to be multiplied by both coverages. The adsorbate's atoms vibrate harmonically on a rigid slab, with imaginary modes and those under 50 cm⁻¹ raised to that, which understates the entropy of what is loosely bound.", "°C": [200, 300, 400], "forward": {"rev-vdW-DF2_zero_point_change_to_the_top_eV": -0.05, "rev-vdW-DF2_prefactor_over_the_top_at_300_°C_per_s": "1.1e+13", "log10_rate_constant_per_s": {"rev-vdW-DF2": [5.6, 7.0, 7.9], "r²SCAN+rVV10": [4.7, 6.3, 7.3], "optB88-vdW": [5.3, 6.7, 7.7], "RPBE": [6.3, 7.5, 8.4], "range": [1.6, 1.2, 1.1], "range_without_RPBE": [0.9, 0.7, 0.6]}}, "backward": {"rev-vdW-DF2_zero_point_change_to_the_top_eV": -0.08, "rev-vdW-DF2_prefactor_over_the_top_at_300_°C_per_s": "8.4e+12", "log10_rate_constant_per_s": {"rev-vdW-DF2": [7.6, 8.6, 9.2], "r²SCAN+rVV10": [6.8, 7.9, 8.7], "optB88-vdW": [7.4, 8.4, 9.1], "RPBE": [7.0, 8.1, 8.8], "range": [0.8, 0.7, 0.5], "range_without_RPBE": [0.8, 0.7, 0.5]}}}, "in_rev-vdW-DF2": {"apart": {"RhHCl2*": "Rh to 2 Al and 2 Rh; Cl to 1 Rh; Cl to 2 Rh; H to 1 Rh", "H*": "H to 1 Al and 2 Rh", "RhCl2*": "Rh to 2 Al and 2 Rh; Cl to 1 Rh (×2)", "H2*": "H to 1 Rh (×2)"}, "along_the_path": {"before": {"eV_against_the_top_on_the_structures_mesh": -0.28, "parting_Rh1–H4_Å": 1.74, "forming_H4–H5_Å": 2.15, "bonded": "Rh to 2 Al and 1 Rh; Cl to 1 Al and 1 Rh (×2); H to 1 Rh (×2)"}, "top": {"eV_against_the_top_on_the_structures_mesh": 0.0, "parting_Rh1–H4_Å": 2.14, "forming_H4–H5_Å": 1.07, "bonded": "Rh to 2 Al and 1 Rh; Cl to 1 Al and 1 Rh (×2); H to 1 Rh (×2)"}, "after": {"eV_against_the_top_on_the_structures_mesh": -0.02, "parting_Rh1–H4_Å": 2.53, "forming_H4–H5_Å": 0.93, "bonded": "Rh to 2 Al and 1 Rh; Cl to 1 Al and 1 Rh (×2); H to 1 Rh (×2)"}}, "at_the_top": {"bonds_to_the_slab_Å": {"Rh1–Al(s)": [2.52, 2.53], "Rh1–Rh(s)": [2.62], "Cl2–Al(s)": [2.59], "Cl2–Rh(s)": [2.6], "Cl3–Al(s)": [2.55], "Cl3–Rh(s)": [2.62], "H4–Rh(s)": [1.74], "H5–Rh(s)": [1.67]}, "own_bonds_Å": {"Rh1–Cl2": 2.35, "Rh1–Cl3": 2.35}, "bader_charge_e": -1.53, "bader_charges_e": {"Rh1": -0.36, "Cl2": -0.55, "Cl3": -0.56, "H4": -0.01, "H5": -0.06}, "work_function_eV": {"clean": 5.05, "with_it": 4.98}, "d_band_centre_of_the_bonded_atoms_when_clean_eV": -1.61, "largest_move_of_a_slab_atom_Å": 0.17, "wavenumbers_cm-1": "440i 40 76 77 110 153 160 182 249 279 377 390 521 1387 1804", "structure_Å": "Rh1 0.00 0.00 1.87; Cl2 1.65 1.65 2.14; Cl3 -1.05 -2.09 2.13; H4 -1.74 1.21 1.55; H5 -2.62 1.82 1.62; Al(s) -1.46 -0.81 -0.04; Al(s) 0.26 1.62 -0.04; Rh(s) 1.25 -0.91 -0.25; Rh(s) 2.91 1.53 -0.13; Rh(s) -0.50 -3.28 -0.13; Rh(s) -2.35 1.64 -0.02"}}, "run_times": ["a search for a fragment's poses with the learned potential PET-MAD (68 atoms): 283 s on 16 vCPUs (AMD EPYC).", "a search for a step's saddles with the learned potential PET-MAD (69 atoms): 3,033 s on 16 vCPUs (Intel Xeon).", "rev-vdW-DF2 search for a saddle and its ends in our DFT code, with the learned potential PET-MAD choosing the steps (69 atoms): 1,506 s on 16 vCPUs (Intel Xeon).", "rev-vdW-DF2 relaxation of a slab in our DFT code (64 atoms): 21 s on 16 vCPUs (AMD EPYC).", "rev-vdW-DF2 single point on a slab in our DFT code, with a search for lower electronic states, 3 runs (64 to 69 atoms): 12 to 191 s each on 16 vCPUs (AMD EPYC).", "r²SCAN+rVV10 single point on a slab in our DFT code, with a search for lower electronic states, 2 runs (64 to 69 atoms): 72 to 81 s each on 16 vCPUs (AMD EPYC).", "optB88-vdW single point on a slab in our DFT code, with a search for lower electronic states, 2 runs (64 to 69 atoms): 21 to 80 s each on 16 vCPUs (AMD EPYC, Intel Xeon).", "RPBE single point on a slab in our DFT code, with a search for lower electronic states, 2 runs (64 to 69 atoms): 18 to 20 s each on 16 vCPUs (AMD EPYC).", "searches for saddles and their ends with a learned potential, and not DFT (69 atoms): 31 s on one shared H100.", "rev-vdW-DF2 force constants of an adsorbate by finite differences in our DFT code (69 atoms): 377 s on 16 vCPUs (Intel Xeon)."]}